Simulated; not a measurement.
{"formula": "BaCu2Ag", "space_group": "R-3m", "property": "optical response and colour of a metal", "method": {"name": "r²SCAN", "program": "dft", "known_error": "In our tests on 21 metals, its reflectance near 633 nm missed the measured one by 4 percentage points in the median, but by 19 to 28 in copper, TiN and AuAl₂, and in an earlier test by 38 in VN."}, "notes": ["The spectrum is that of independent particles, without local fields or spin–orbit coupling. The free electrons' damping isn't calculated, but taken as 0.1 eV. The transitions between bands are smeared by 0.1 eV, and their lifetimes, which would smooth peaks and dips, are left out.", "A reflectance is a flat surface's at normal incidence, and the colour is that of its mirror reflection in daylight. They and ε are means over polarisations. The film is free-standing and has that mean ε, and the sunlight is AM1.5G. The sphere is far smaller than the wavelength, and a value for a range is a mean over photon energy.", "r²SCAN puts the filled d bands of Cu and Ag too high, so any transitions from them begin too low, in a true metal by some tenths of an eV.", "The lowest plasmon is taken as the first energy at which ε₁ rises through zero with an ε₂ under 2, or under 5 if that zero is sharp. The strongest peak of energy loss can lie far higher."], "structure": {"cell": {"a": 4.456, "c": 16.377}, "sites": [["Ba", "3a", 0, 0, 0], ["Cu", "6c", 0, 0, 0.1888], ["Ag", "3b", 0, 0, 0.5]], "relaxed_in": "r²SCAN", "starting_structure": "a calculated one from the Alexandria database"}, "values": {"unscreened_plasma_energy_of_free_electrons_eV": 4.36, "least_unscreened_plasma_energy_over_polarisations_eV": 2.73, "polarisation_of_plasmon_and_onset": "across c", "lowest_plasmon_eV": 6.8, "interband_onset_eV": null, "reflectance_percent": {"450 nm": 51, "550 nm": 49, "633 nm": 58, "650 nm": 58}, "permittivity_at_633_nm": {"ε1": -6.2, "ε2": 8.5}, "interband_ε2": {"0.5 eV": 67, "0.75 eV": 50, "1 eV": 30, "1.25 eV": 15, "1.5 eV": 11, "2 eV": 7.8, "3 eV": 5.8, "5 eV": 3.6}, "plasmonic_quality_−ε1/ε2_at_633_nm": 0.74, "colour_CIELAB": {"L*": 77, "a*": 7, "b*": 1, "C*": 7}, "sunlight_absorbed_by_an_opaque_piece_percent": 39, "daylight_through_a_10_nm_film_percent": 48, "width_of_hyperbolic_range_eV": 0.0, "absorption_of_a_small_sphere_in_water_um2_per_um3": {"400 to 700 nm": 26, "700 to 1350 nm": 6.6}, "mean_interband_ε2_from_800_to_2500_nm": 32}, "ground_state": {"method": "r²SCAN", "program": "dft", "energy_above_hull_meV_per_atom": 87, "magnetic_order": "none"}, "notes_on_the_results": {"notes": ["The free electrons' plasma energy is 4.36 eV (5.0 across c and 2.7 along c). The plasmon is given for light polarised across c, where the crystal conducts best. With the transitions between bands, the lowest plasmon lies at 6.80 eV, where that polarisation's ε₁ rises through zero and ε₂, with the free electrons' part, is 1.7. By axis, the lowest plasmons are: 6.80 eV across c and none under 8 eV (a zero at 0.52 eV is too damped) along c.", "Up to 8 eV, the mean ε₂ of the transitions between bands has a local peak of 66 at 0.5 eV. For light polarised across c, the ε₂ of the transitions between bands is already over 1 at 0.3 eV, the lowest energy that is looked at, so no onset is given. A clear window, in which it stays under 1 just above the plasmon, is looked for only where the plasmon lies under 5 eV.", "At 633 nm, by axis, ε is −11 + 9.1i across c and 3.0 + 7.2i along c. Depending on the polarisation, it reflects 71% across c and 31% along c, a contrast of 40 points.", "The absorption of a small sphere of it in water has no strong, clear peak between 0.5 and 5 eV, but rises to 95 μm² per μm³ by 5 eV. The sphere's plasmon needs ε₁ near −3.5 and a small ε₂.", "From 1.32 eV to 4.59 eV, ε₁ is negative for one polarisation and positive for another, and that is the widest of several such stretches. But to count as hyperbolic it has to be larger in size than ε₂ in both, and no such range is 0.05 eV wide. Within that stretch it comes nearest at 2.52 eV, where ε is −6.0 + 8.5i across c and 4.8 + 7.0i along c."]}, "run_times": {"this_property": ["r²SCAN single point with independent-particle optics (4 atoms, 700 k-points, 175-point k-mesh for the optics, 67 bands, k·p interpolation between the k-points): 21 s on 4 vCPUs (AMD EPYC)."]}}